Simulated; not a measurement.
{"formula": "La2Rh3", "space_group": "Fdd2", "property": "orbital make-up of the electronic states", "method": {"name": "r²SCAN, with Löwdin's projections of the states", "program": "our DFT code", "known_error": "In our tests on 61 crystals, our DFT code and VASP agreed within 0.05 eV on a centre and 1 point on a share nine times in ten, but another choice of orbitals often changes a share by 10 to 60% of itself, and typically moves a centre by 0.1 eV, or by 0.3 for an early metal's d and 0.7 for a metal's p."}, "notes": ["Our DFT code projects the states on free atoms' orbitals, made orthogonal by Löwdin's method, and our own script averages over energy, so counts and shares are approximate.", "A shell's centre is the mean energy of the middle 80% of its filled states, over all its element's atoms, and its marks are the means around their 10% and 90% points. Its count includes its share of the bonds, so a formally empty shell has one too.", "Energies are from the Fermi level, and states are counted down to −12 eV, or −17 for La 5d. A shell may have gaps between its marks, so its centre is a mean and needn't be a level. Weight in a distant band can pull a mark far out, and the centre too.", "Densities of states are of both spins, and are converged to about 5%, except beside narrow peaks and in dips. Those at the Fermi level are averaged over about 0.1 eV, so beside a steep edge they take in its tail.", "The rest of the states lies in shells that aren't named, such as most elements' outer s, or in no orbital, as between the atoms. Most metals' empty p shells aren't projected on, so their neighbours' counts and shares take in part of that weight.", "The d shell of La is wide enough to take in part of the neighbours' states, so its weight in the filled states and at the Fermi level can be too high.", "The f shell of La is empty in the free atom, so its count is mixed in from other states, and its weight in the filled states and at the Fermi level depends much on the projection."], "structure": {"cell": {"a": 9.716, "b": 16.321, "c": 5.386}, "sites": [["La", "16b", 0.0819, 0.2025, 0], ["Rh", "8a", 0, 0, 0.2209], ["Rh", "16b", 0.0762, 0.1254, 0.4854]], "relaxed_in": "r²SCAN", "starting_structure": "a calculated one from the Alexandria database"}, "values": {"filled_shells": {"La 5d": {"electrons_per_atom": 2.1, "centre_eV": -2.35, "lower_mark_eV": -4.0, "upper_mark_eV": -0.5}, "La 4f": {"electrons_per_atom": 0.2, "centre_eV": -1.81, "lower_mark_eV": -3.4, "upper_mark_eV": -0.5}, "Rh 4d": {"electrons_per_atom": 8.3, "centre_eV": -2.31, "lower_mark_eV": -3.8, "upper_mark_eV": -0.7}}, "states_at_the_fermi_level_per_eV_per_atom": 0.97, "mean_states_per_eV_per_atom_in_ranges_from_the_fermi_level": {"−1.5 to 0 eV": 1.25, "−0.3 to 0 eV": 0.85, "0 to 0.3 eV": 0.66, "0 to 1.5 eV": 0.76}, "shares_at_the_fermi_level_percent": {"Rh 4d": 59, "La 5d": 25, "La 4f": 3, "the rest": 13}, "states_at_the_fermi_level_per_eV_per_atom_of_its_element": {"La 5d": 0.62, "La 4f": 0.065, "Rh 4d": 0.96}}, "ground_state": {"method": "r²SCAN", "program": "our DFT code", "energy_above_hull_meV_per_atom": 104, "magnetic_order": "none"}, "notes_on_the_results": {"notes": ["Within 1.5 eV of the Fermi level the density of states, per eV and atom and averaged over about 0.1 eV, is highest (1.88) at −1.10 eV. Within 1.5 eV of the Fermi level it is lowest (0.37) at +0.30 eV.", "The remaining notes are on the crystal's structure and ground state.", "Another structure of this formula, one built by analogy in space group Cmce, lies 25 meV per atom below the crystal."]}, "run_times": {"this_property": ["Our DFT code, r²SCAN single point with density of states (10 atoms, 8×8×8 k-mesh, 15×15×15 k-mesh for the density of states): 3.3 min on 16 vCPUs (Intel Xeon)."]}}